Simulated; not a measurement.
{"formula": "Ba2Pd4Sb3P", "space_group": "P-4m2", "property": "Bader charges", "method": {"name": "r²SCAN, with Bader's analysis of the density", "program": "our DFT code", "known_error": "In our tests on over 100 crystals, our DFT code's and VASP's mean charges of an element differed by 0.01 e in the median, and by about 0.3 e at most, in perchlorates, where our DFT code's match a calculation with all the electrons."}, "notes": ["Sites are numbered by element in the order of the structure's list, and are given only where an element's atoms differ by 0.05 e or more.", "A Bader charge is not an oxidation state: in a salt it's usually smaller, and in an alloy it also counts how the atoms share the space.", "Our own script averages the atoms' charges, and gives any maximum of the density on a bond between two like atoms of a non-metal or metalloid to those atoms.", "Electrons between the atoms, as in an electride, count as an atom's unless the density has a maximum there.", "The values leave out spin–orbit coupling."], "structure": {"cell": {"a": 4.703, "c": 10.589}, "sites": [["Ba", "2g", 0, 0.5, 0.256], ["Pd", "1a", 0, 0, 0], ["Pd", "1b", 0.5, 0.5, 0], ["Pd", "2g", 0, 0.5, 0.6103], ["Sb", "1c", 0.5, 0.5, 0.5], ["Sb", "2g", 0, 0.5, 0.8721], ["P", "1d", 0, 0, 0.5]], "relaxed_in": "r²SCAN", "starting_structure": "a calculated one from the Alexandria database"}, "values": {"mean_charges_e": {"Ba": 1.3, "Pd": -0.5, "Sb": -0.03, "P": -0.5}, "charges_of_unlike_sites_e": {"Sb1": 0.13, "Sb2": -0.11}, "mean_basin_volumes_Å3": {"Ba": 25.4, "Pd": 21.4, "Sb": 25.5, "P": 21.5}}, "ground_state": {"method": "r²SCAN", "program": "our DFT code", "energy_above_hull_meV_per_atom": 50, "magnetic_order": "none"}, "run_times": {"this_property": ["Our DFT code, r²SCAN single point with Bader charges (10 atoms, 384 k-points): 44 s on 4 vCPUs (AMD EPYC)."]}}